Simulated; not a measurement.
{"formula": "Nb3Rh2Pd", "space_group": "P4/mmm", "property": "relaxed structure and formation energy", "method": {"name": "r²SCAN", "program": "dft", "known_error": "On alloys and other crystals with few anions or none in our tests, it missed measured formation enthalpies by 0.05 eV per atom and volumes by 1.5% on average. Its competing phases and elements may have used any of our builds. Put on one zero, their energies agreed within 0.13 meV per atom in nine of ten, but about one magnetic run in fifty ended in another state."}, "notes": ["A learned potential took the relaxation's first steps, and DFT finished it. No distortion of lower symmetry was looked for, except any that an order of spins or orbitals brings, so the crystal may be unstable against one.", "The hull is built from a list of measured and predicted phases of these elements, in the same method. Most of those were relaxed by a learned potential and then loosely by DFT, which in a few left the potential's cell as it was.", "In our tests the cohesive energies of 22 transition metals missed by 0.4 eV per atom on average, and a compound carries its elements' errors in proportion.", "The states at the Fermi level are averaged over about 0.1 eV.", "A label such as Nb1 counts that element's sites, in the structure's order.", "The formation energy is relative to bcc Nb, fcc Rh and fcc Pd (ferromagnetic in r²SCAN, unlike the real metal; the moments lower that metal by about 10 meV per Pd atom).", "Our list of phases has no other structure of this formula, so none was compared."], "values": {"formation_energy_eV_per_atom": -0.406, "energy_above_hull_meV_per_atom": 20, "cohesive_energy_eV_per_atom": 6.12, "band_gap_eV": 0.0, "states_at_fermi_level_per_eV_per_atom": 0.78, "unenhanced_sommerfeld_coefficient_mJ_per_K2_per_mol_of_atoms": 1.85, "density_g_per_cm3": 10.36, "volume_Å3_per_atom": 15.79, "magnetic_order": "none", "dimensions_of_bonding": 3, "is_polar": false, "nearest_neighbours_Å": {"Nb–Rh": 2.76, "Pd–Pd": 2.83}, "neighbours": {"Nb1": "8 Rh at 2.80 Å and 4 Nb at 2.83 Å [cuboctahedron]", "Nb2": "4 Rh at 2.76 Å, 4 Nb at 2.83 Å and 4 Pd at 2.87 Å [cuboctahedron]", "Rh": "8 Nb (4 at 2.76 and 4 at 2.80 Å) and 4 Rh at 2.83 Å [cuboctahedron]", "Pd": "4 Pd at 2.83 Å and 8 Nb at 2.87 Å [cuboctahedron]"}, "shortest_distances_of_other_pairs_Å": {"Rh–Pd": 3.97}, "lowest_mixture_of_other_formulas": [{"formula": "NbRh", "space_group": "P4/mmm", "share_of_atoms": 0.5, "formation_energy_eV_per_atom": -0.452, "structure_is_from": "the Materials Project"}, {"formula": "NbPd2", "space_group": "Immm", "share_of_atoms": 0.25, "formation_energy_eV_per_atom": -0.436, "structure_is_from": "the Materials Project"}, {"formula": "Nb2Rh", "space_group": "P4_2/mnm", "share_of_atoms": 0.25, "formation_energy_eV_per_atom": -0.365, "structure_is_from": "Alexandria"}], "energy_above_that_mixture_meV_per_atom": 20}, "structure": {"cell": {"a": 2.827, "c": 11.854}, "sites": [["Nb", "1a", 0, 0, 0], ["Nb", "2g", 0, 0, 0.3262], ["Rh", "2h", 0.5, 0.5, 0.165], ["Pd", "1d", 0.5, 0.5, 0.5]], "relaxed_in": "r²SCAN", "before_relaxation": {"source": "a calculated one from the Alexandria database", "space_group": "P4/mmm", "cell": {"a": 2.854, "c": 11.915}, "sites": [["Nb", "1a", 0, 0, 0], ["Nb", "2g", 0, 0, 0.3265], ["Rh", "2h", 0.5, 0.5, 0.1656], ["Pd", "1d", 0.5, 0.5, 0.5]]}}, "notes_on_the_results": {"notes": ["No lower state came from starting with parallel or opposed spins."]}, "run_times": {"relaxation_and_ground_state": ["The learned potential PET-MAD, first guess at the structure, which DFT may not use (6 atoms): 12 s on 4 vCPUs (AMD EPYC).", "r²SCAN single point, 20 runs: from 5 s (6 atoms, 324 k-points, light settings) to 28 s (12 atoms, 200 k-points, spin-polarised, light settings) on 4 vCPUs, summing to 4.3 min.", "r²SCAN relaxation (6 atoms, 392 k-points, 5 steps): 15 s on 4 vCPUs (AMD EPYC).", "r²SCAN relaxation (6 atoms, 864 k-points, 4 steps): 9 s on 16 vCPUs (AMD EPYC).", "r²SCAN single point with band energies (6 atoms, 484 k-points, bands at 238 k-points): 19 s on 4 vCPUs (AMD EPYC).", "Together these used 23 vCPU-minutes."]}}